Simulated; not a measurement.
{"formula": "Cu2CdSiSeS3", "space_group": "Cm", "property": "point defect", "of": {"defect": "Al on Si's site"}, "method": {"name": "HSE06 supercell at one k-point, with the atoms held where r²SCAN left them after a search in PBEsol, and corrected for its size", "program": "VASP 6.6.1, with our DFT code for the band gap and the permittivities, and pydefect 0.10.1 for the correction"}, "notes": ["Charges from +1 to −1 were calculated, in a supercell of 48 atoms whose images lie 10.1 Å apart. There, at one mean-value k-point, away from Γ, VASP relaxed eight defect structures with PBEsol, and then, with r²SCAN, the best at each charge that the defect held. A relaxation stops, often at its first step in the second functional, once it is predicted to gain under 4 meV more in the first or 8 meV in the second, and that gain is counted. One that runs out of steps may have up to 50 meV left. The size correction (after Kumagai and Oba) uses a static permittivity of 9.2 to 10.3 by axis.", "Only the nearest neighbours are listed, so longer bonds may be left out.", "The remaining notes are on the crystal's structure and ground state.", "r²SCAN puts Cu's and Ag's filled d levels too high, so such a compound's gap is typically 0.6 to 1.1 eV too narrow, and can close."], "caution": "Some of these results are doubtful; see the notes after them.", "values": {"host_band_gap_eV": 2.09, "stable_charges": [0, -1], "transition_levels": [{"charges": "0/-1", "above_valence_band_eV": null, "below_conduction_band_eV": null}]}, "structure": {"cell": {"a": 7.823, "b": 7.805, "c": 6.473, "beta": 126.49}, "sites": [["Cu", "4b", 0, 0.2357, 0], ["Cd", "2a", 0.4908, 0, 0.4784], ["Si", "2a", 0.9813, 0, 0.4806], ["Se", "2a", 0.3443, 0, 0.7537], ["S", "2a", 0.8945, 0, 0.7394], ["S", "4b", 0.3595, 0.2823, 0.2265]], "relaxed_in": "r²SCAN", "starting_structure": "a calculated one from the Open Quantum Materials Database"}, "ground_state": {"method": "r²SCAN", "program": "our DFT code", "energy_above_hull_meV_per_atom": 14, "magnetic_order": "none"}, "notes_on_the_results": {"notes": ["VASP then ran HSE06 on two of the defect's structures and on the perfect cell, with the atoms held. Those are the states that were stable in r²SCAN or might become so, and the hybrid hasn't tested any other charge. The valence-band top is the perfect cell's highest level, moved by r²SCAN's step from its k-point to the true top, and the gap of 2.1 eV is HSE06's by our DFT code.", "A carrier is widely spread in the hybrid. In so small a cell its exchange with itself and the size correction then make its level too deep, so that isn't settled. In our tests such acceptors came out 0.15 to 0.35 eV deeper than measured.", "As the Fermi level rises through the gap, the defect's charge goes from 0 to −1. (0/−1) isn't settled, and came out 0.27 eV above the valence-band top and 1.82 eV below the conduction-band bottom. No positive state was found to be stable in the gap.", "Counting from the valence-band top, the study from r²SCAN's energies, in the same gap, has (0/−1) shallow, about 0.12 eV from the valence-band top by a hydrogen-like model.", "At a charge of −1, it has 3 S at 2.24 Å and 1 Se at 2.36 Å, where Si had 3 S at 2.15 Å and 1 Se at 2.28 Å. At a charge of 0, with one unpaired electron, it has 3 S at 2.24 Å and 1 Se at 2.37 Å, where Si had 3 S at 2.15 Å and 1 Se at 2.28 Å.", "At a charge of 0 a carrier has a wide orbital, which in so small a cell gains up to 0.14 eV too much by exchange with itself, so it may be bound that much less."], "on_the_method": {"known_error": "Only two deep acceptors' levels were checked, which were 0.06 and 0.13 eV deeper than measured."}}, "run_times": {"this_property": ["Our DFT code, r²SCAN single point (8 atoms, 60 k-points): 7 s on 4 vCPUs (AMD EPYC 9R45).", "Our DFT code, HSE06 single point with band energies (8 atoms, 100 k-points, bands at 3 k-points): 95 s on 16 vCPUs (AMD EPYC).", "Our DFT code, r²SCAN single point with band energies (8 atoms, 128 k-points, bands at 4 k-points): 14 s on 4 vCPUs (AMD EPYC).", "Our DFT code, r²SCAN DFPT Γ-point phonons, permittivity and Born charges with their ground state (8 atoms, 128 k-points, further k-points of its own for the field's response): 3.9 min on 16 vCPUs (Intel Xeon).", "pydefect, finite-size charge corrections, 8 runs: 2 to 3 s each on 4 vCPUs, summing to 18 s.", "Its runs, timed or not, include those on the perfect crystal, and the semilocal search for the defect's structures."]}}